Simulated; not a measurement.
{"formula": "Sr3InP3", "space_group": "Pnma", "property": "electric field gradients and quadrupole couplings", "method": {"name": "r²SCAN+rVV10", "program": "dft", "known_error": "In our tests on 74 crystals, 83 quadrupole couplings of various elements lay typically 10% from the measured ones, and within 25% four times in five, though small ones can be far off."}, "notes": ["The gradients are for atoms at rest. Vzz is the tensor's principal value of largest size. A coupling is the size of eQVzz/h, for the isotope's tabulated quadrupole moment Q (Stone, IAEA, INDC(NDS)-0833, 2021). A site's number counts its element's sites in the structure's order.", "Spin–orbit coupling is left out, which can move the gradients at and beside In. In our tests it moved some heavy elements' by next to nothing, and Bi's in Bi₂Se₃ by over half."], "caution": "Some of these results are doubtful; see the notes after them.", "structure": {"cell": {"a": 12.818, "b": 4.324, "c": 13.825}, "sites": [["Sr", "4c", 0.0737, 0.25, 0.1045], ["Sr", "4c", 0.2742, 0.25, 0.2935], ["Sr", "4c", 0.3562, 0.25, 0.003], ["In", "4c", 0.0526, 0.25, 0.7018], ["P", "4c", 0.0467, 0.25, 0.3564], ["P", "4c", 0.0952, 0.25, 0.885], ["P", "4c", 0.2416, 0.25, 0.6281]], "relaxed_in": "r²SCAN+rVV10", "starting_structure": "a measured one from the Crystallography Open Database"}, "values": {"sites": {"Sr1": {"Vzz_1e21_V_per_m2": 4.42, "asymmetry": 0.32, "isotope": "87Sr", "quadrupole_coupling_size_MHz": 32.6, "highest_NQR_line_MHz": 5.39}, "Sr2": {"Vzz_1e21_V_per_m2": 5.89, "asymmetry": 0.04, "isotope": "87Sr", "quadrupole_coupling_size_MHz": 43.4, "highest_NQR_line_MHz": 7.24}, "Sr3": {"Vzz_1e21_V_per_m2": 4.75, "asymmetry": 0.3, "isotope": "87Sr", "quadrupole_coupling_size_MHz": 35.0, "highest_NQR_line_MHz": 5.79}, "In": {"Vzz_1e21_V_per_m2": -3.26, "asymmetry": 0.59, "Vzz_axis": "along c", "isotope": "115In", "quadrupole_coupling_size_MHz": 60.9, "highest_NQR_line_MHz": 9.87}, "P1": {"Vzz_1e21_V_per_m2": -6.39, "asymmetry": 0.81}, "P2": {"Vzz_1e21_V_per_m2": 8.38, "asymmetry": 0.27}, "P3": {"Vzz_1e21_V_per_m2": 7.2, "asymmetry": 0.05}}}, "ground_state": {"method": "r²SCAN+rVV10", "program": "dft", "energy_above_hull_meV_per_atom": 0, "magnetic_order": "none"}, "notes_on_the_results": {"notes": ["By Löwdin's projections, In's p orbital along the axis of Vzz holds 0.62 electrons, and the two across it 0.60 each on average. These counts move charge from anions to cations, so they compare only between sites with like neighbours, and to about 0.03 electron. In our tests an imbalance of under 0.2 electron followed the gradient poorly.", "Where the asymmetry is near 1, Vzz's sign and axis say little.", "The remaining notes are on the crystal's structure and ground state.", "Learned potentials relaxed some other structures of this formula and put them higher, and DFT didn't calculate them, so one may still be lower.", "At its size, the gap in r²SCAN+rVV10 is typically 20 to 40% too narrow, by our tests, and can be under half the real one."]}, "run_times": {"this_property": ["r²SCAN+rVV10 single point with electric field gradients (28 atoms, 48 k-points): 17 s on 16 vCPUs (AMD EPYC).", "r²SCAN+rVV10 single point (28 atoms, 48 k-points): 25 s on 16 vCPUs (AMD EPYC).", "Together these used 11 vCPU-minutes."]}}